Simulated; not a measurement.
{"formula": "CaNiH3BP2O10", "space_group": "C2/c", "property": "relaxed structure and formation energy", "method": {"name": "r²SCAN+U (U = 2.4 eV on Ni)", "program": "dft", "known_error": "On oxides and halides with a U in our tests, it missed measured formation enthalpies by 0.03 eV per atom and volumes by 1% on average. Its competing phases and elements may have used any of our builds. Put on one zero, their energies agreed within 0.13 meV per atom in nine of ten, but about one magnetic run in fifty ended in another state."}, "notes": ["The hull is built from a list of measured and predicted phases of these elements, in the same method. Most of those were relaxed by a learned potential and then loosely by DFT, which in a few left the potential's cell as it was.", "The energies of the metals with a U, and of O₂, F₂ and Cl₂, each have a shift that is fitted to measured formation enthalpies.", "A label such as H1 counts that element's sites, in the structure's order.", "Our list of phases has no other structure of this formula, so none was compared.", "In our tests on oxides of divalent Mn or Ni, the gap in r²SCAN with a U was mostly too narrow, by up to 1.8 eV.", "r²SCAN+U can choose the wrong magnetic order, or give one to a crystal that really has none."], "caution": "Some of these results are doubtful; see the notes after them.", "values": {"formation_energy_eV_per_atom": -2.248, "energy_above_hull_meV_per_atom": 0, "band_gap_eV": 5.08, "gap_is_direct": false, "least_direct_gap_eV": 5.1, "density_g_per_cm3": 3.16, "volume_Å3_per_atom": 9.76, "magnetic_order": "antiferromagnetic", "kind_of_order_is_decided_in_this_method": true, "net_moment_μB_per_formula_unit": 0.0, "dimensions_of_bonding": 3, "is_polar": false, "nearest_neighbours_Å": {"H–O": 0.97, "B–O": 1.45, "P–O": 1.51, "Ni–O": 2.03, "Ca–O": 2.41}, "neighbours": {"Ca": "8 O at 2.41 to 2.65 Å", "Ni": "6 O (2 at 2.03, 2 at 2.06 and 2 at 2.08 Å) [NiO₆ octahedron]", "H1": "2 O at 1.20 Å (180° apart)", "H2": "1 O at 0.97 Å, facing 1 O at 2.07 Å (O–H···O 175°)", "B": "4 O (2 at 1.45 and 2 at 1.49 Å)", "P": "4 O at 1.51 to 1.57 Å", "O1": "1 H at 0.97 Å, 1 B at 1.45 Å and 1 Ni at 2.08 Å (B–O–Ni 128°)", "O2": "1 B at 1.49 Å, 1 P at 1.56 Å (B–O–P 131°) and 1 Ca at 2.65 Å", "O3": "1 H at 1.20 Å, 1 P at 1.57 Å and 1 Ca at 2.41 Å", "O4 and O5": "1 P at 1.51 to 1.52 Å, 1 Ni at 2.03 to 2.06 Å (P–O–Ni 125 to 130°) and 1 Ca at 2.45 to 2.51 Å"}, "lowest_mixture_of_other_formulas": [{"formula": "Ni3(PO4)2·4H2O", "space_group": "P2_1/c", "share_of_atoms": 0.463, "formation_energy_eV_per_atom": -1.588, "structure_is_by_analogy": true}, {"formula": "CaBPO5", "space_group": "P3_121", "share_of_atoms": 0.296, "formation_energy_eV_per_atom": -2.964, "structure_is_from": "the Materials Project"}, {"formula": "CaHPO4", "space_group": "P1", "share_of_atoms": 0.13, "formation_energy_eV_per_atom": -2.676, "structure_is_from": "the Materials Project"}, {"formula": "BPO4", "space_group": "I-4", "share_of_atoms": 0.111, "formation_energy_eV_per_atom": -2.579, "structure_is_from": "the Materials Project"}], "energy_above_that_mixture_meV_per_atom": -1}, "measured": ["Measured at 295 K: a = 10.252 Å, b = 8.336 Å, c = 9.175 Å and β = 116.34° (Menezes et al., Zeitschrift für Kristallographie - New Crystal Structures 221, 429, 2006; COD 8102959). The relaxed volume is 0.1% smaller. In the measured cell, the relaxed fractional coordinates put every atom but H within 0.07 Å of its measured place, and every H within 0.19 Å. A measured place of H is often rough, above all where it was found with X-rays, which hardly see H and put it too near the atom that it is bonded to.", "Measured: volume 9.76 Å³/atom (295 K, diffraction)."], "structure": {"cell": {"a": 10.275, "b": 8.308, "c": 9.156, "beta": 116.02}, "sites": [["Ca", "4e", 0, 0.1262, 0.25], ["Ni", "4c", 0.25, 0.25, 0], ["H", "4d", 0.25, 0.25, 0.5], ["H", "8f", 0.0149, 0.3253, 0.5828], ["B", "4e", 0, 0.5254, 0.25], ["P", "8f", 0.2168, 0.0664, 0.673], ["O", "8f", 0.0589, 0.3831, 0.8998], ["O", "8f", 0.1153, 0.4124, 0.2558], ["O", "8f", 0.1573, 0.1902, 0.5291], ["O", "8f", 0.1625, 0.1039, 0.7985], ["O", "8f", 0.1645, 0.1032, 0.1134]], "relaxed_in": "r²SCAN+U (U = 2.4 eV on Ni)", "before_relaxation": {"source": "a measured one from the Crystallography Open Database", "space_group": "C2/c", "cell": {"a": 10.252, "b": 8.336, "c": 9.175, "beta": 116.34}, "sites": [["Ca", "4e", 0, 0.1328, 0.25], ["Ni", "4c", 0.25, 0.25, 0], ["H", "4d", 0.25, 0.25, 0.5], ["H", "8f", 0.005, 0.332, 0.594], ["B", "4e", 0, 0.5261, 0.25], ["P", "8f", 0.2162, 0.0648, 0.6744], ["O", "8f", 0.0554, 0.3805, 0.8979], ["O", "8f", 0.1154, 0.4117, 0.2573], ["O", "8f", 0.1526, 0.1867, 0.5317], ["O", "8f", 0.1654, 0.1003, 0.8023], ["O", "8f", 0.1676, 0.1049, 0.1163]]}}, "notes_on_the_results": {"notes": ["DFT reaches this structure both by itself and after a learned potential has taken the relaxation's first steps. Its relaxation looked for no distortion of lower symmetry, except any that an order of spins or orbitals brings. A separate calculation of its harmonic phonons, in the same method, gave an imaginary mode. That may mean that the crystal would distort at 0 K, but in a metal or a magnet it can also be only an error of that calculation. These values are for the structure as given.", "Its formula gives only the ratio of its atoms. Judged by their distances, some form H4BP2O10 and H2BP2O10 groups.", "Through its 8 O, Ca shares edges with 1 B and 2 P, and corners with 4 Ni and 4 P. Through its 6 O, Ni shares corners with 4 Ca, 2 B and 4 P. Through its 4 O, B shares an edge with 1 Ca, and corners with 2 Ni and 2 P. Through its 4 O, P shares an edge with 1 Ca, and corners with 2 Ca, 2 Ni and 1 B.", "The formation energy is relative to fcc Ca, Ni's fitted energy, H₂ molecules, α-rhombohedral B, black P (measured enthalpies usually start from red P or else from white P, which lies higher) and O₂'s fitted energy.", "The relaxed crystal is itself among the listed phases, one from the Materials Project, and the Materials Project or the COD lists a sample in its space group.", "Occupations of the d shells' natural orbitals, out of 1 for each spin, with U = 2.4 eV on Ni: Ni, majority 1.00 × 4, 0.99 and minority 1.00 × 3, 0.12, 0.11.", "The band gap is indirect, from a point near k = (0.03, 0.76, −0.08) to the zone-boundary point k = (0.5, 0.5, 0). The least direct gap lies at a point near k = (0.03, 0.67, −0.08). Here k is in the reciprocal axes of the conventional cell."]}, "run_times": {"relaxation_and_ground_state": ["The learned potential PET-OMat, first guess at the structure, which DFT may not use (36 atoms): 10 s on 4 vCPUs (Intel Xeon).", "r²SCAN+U single point, 14 runs (spin-polarised): from 8 s (36 atoms, 42 k-points, light settings) to 47 s (144 atoms, 12 k-points, light settings) on 16 vCPUs (AMD EPYC), summing to 4.5 min.", "r²SCAN+U single point (36 atoms, 32 k-points, light settings): 15 s on 4 vCPUs (AMD EPYC).", "r²SCAN+U relaxation, 2 runs (36 atoms, spin-polarised): 21 s (32 k-points, 6 steps) and 26 s (18 k-points, 9 steps) on 16 vCPUs (AMD EPYC).", "r²SCAN+U single point with band energies, 3 runs (36 atoms, 128 k-points, spin-polarised): from 38 s (bands at 17 k-points) to 69 s (bands at 68 k-points) on 16 vCPUs (AMD EPYC), summing to 2.9 min.", "Together these used 2.2 vCPU-hours."]}}